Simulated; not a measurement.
{"formula": "Na3Ni2SnO6", "space_group": "P-1", "property": "refractive index and optical absorption", "method": {"name": "r²SCAN+U by independent particles, moved to HSE06's gap, without excitons, local fields, phonons or spin–orbit coupling", "program": "dft", "known_error": "We have no test on magnets, and in our tests on 54 other crystals with direct gaps over 1.2 eV, it missed the refractive index measured below the gap by 3% on average."}, "notes": ["The onsets share the error of HSE06's gap. In our tests on 44 magnetic insulators of 3d metals, HSE06 missed the measured gap, mostly an edge of absorption, by 0.7 eV on average, and was usually too wide.", "Coordinates of k are in the reciprocal axes of the conventional cell.", "The remaining notes are on the crystal's structure and ground state.", "In our tests on oxides of divalent Mn or Ni, the gap in r²SCAN with a U was mostly too narrow, by up to 1.8 eV.", "r²SCAN+U can choose the wrong magnetic order, or give one to a crystal that really has none."], "caution": "Some of these results are doubtful; see the notes after them.", "values": {"refractive_index_at_long_wavelengths": 2.09, "electronic_permittivity": 4.35, "refractive_index_at_589_nm": 2.82, "refractive_index_at_589_nm_by_polarisation": {"at 10° from c": 1.98, "at 60° from a": 2.52, "at 31° from b": 3.68}, "birefringence_at_long_wavelengths": 0.491, "birefringence_at_589_nm": 1.701, "abbe_number": null, "onset_of_direct_absorption_at_1_per_μm_eV": 2.11, "onset_above_band_gap_eV": 0.06, "onset_of_direct_absorption_at_10_per_μm_eV": 2.16, "direct_absorption_at_589_nm_per_μm": 0, "efficiency_of_an_ideal_solar_cell_0.5_μm_thick_by_direct_absorption_percent": 18.5}, "structure": {"cell": {"a": 5.248, "b": 5.25, "c": 10.818, "alpha": 80.02, "beta": 85.78, "gamma": 61.43}, "sites": [["Na", "1a", 0, 0, 0], ["Na", "1g", 0, 0.5, 0.5], ["Na", "2i", 0.3457, 0.3285, 0.9983], ["Na", "2i", 0.3481, 0.8245, 0.5003], ["Ni", "2i", 0.3312, 0.5824, 0.2498], ["Ni", "2i", 0.3324, 0.0824, 0.7498], ["Sn", "2i", 0.0039, 0.2543, 0.2495], ["O", "2i", 0.0033, 0.6144, 0.1412], ["O", "2i", 0.0217, 0.1106, 0.651], ["O", "2i", 0.3264, 0.2169, 0.3574], ["O", "2i", 0.3279, 0.7377, 0.849], ["O", "2i", 0.33, 0.435, 0.6518], ["O", "2i", 0.3501, 0.9529, 0.1521]], "relaxed_in": "r²SCAN+U (U = 2.4 eV on Ni)", "starting_structure": "a calculated one from the Alexandria database"}, "ground_state": {"method": "r²SCAN+U", "program": "dft", "energy_above_hull_meV_per_atom": 11, "magnetic_order": "ferromagnetic", "kind_of_order_is_decided_in_this_method": false}, "notes_on_the_results": {"notes": ["Every transition is moved up by 1.42 eV, which makes the least direct gap 2.11 eV, as in HSE06. The band gap in HSE06 is 2.05 eV, and without phonons nothing is absorbed between the two.", "The transition across r²SCAN+U's least direct gap, at a point near k = (0.21, 0.37, 0.04), is weak: its Kane energy 2|p|²/m is 0.05 eV, as a mean over polarisations. No transition at that point up to 3.0 eV higher has a mean Kane energy of 1 eV. But absorption is strong just above that gap, so the transition across the least direct gap doesn't describe the edge.", "The polarisations' onsets lie close together: their spread, from where one reaches 1 per μm to where all do, is 0.07 eV.", "Up to 9 eV, the mean ε₂, smoothed by 0.1 eV, has peaks of 3.6 at 2.3 eV, 3.2 at 3.7 eV, 2.7 at 5.5 eV and 3.4 at 7.0 eV.", "The mean index doesn't rise from 656 nm to 486, where it is 2.36 and 1.81, so it has no Abbe number.", "Sunlight (AM1.5G) offers 13.5 mA/cm² above the band gap of 2.05 eV, of which a film 500 nm thick on a mirror, with no reflection at its front, absorbs 11.5 by direct transitions. With only the radiative loss of a perfect absorber with that gap, a film's efficiency would be 18.5%. That is as uncertain as the absorption near the edge.", "The shift exceeds the gap that it corrects, so the strength of the absorption near the edge is uncertain. Where that absorption is strong, the index is uncertain too, even at long wavelengths. In a magnet one shift for all transitions is crude, and those within an ion's own shell, which colour many such crystals, are missing.", "The remaining notes are on the crystal's structure and ground state.", "The crystal's relaxation began in space group C2/m with 12 atoms in the primitive cell, and didn't keep that symmetry.", "The magnetic order is undecided, since the lowest states are too close to rank with confidence."]}, "run_times": {"this_property": ["HSE06 single point with band energies (24 atoms, 32 k-points, bands at 12 k-points, spin-polarised): 2.3 min on 16 vCPUs (Intel Xeon).", "r²SCAN+U single point with independent-particle optics (24 atoms, 168 k-points, 84-point k-mesh for the optics, 197 bands, k·p interpolation between the k-points, spin-polarised): 2.3 min on 16 vCPUs (Intel Xeon).", "r²SCAN+U single point with independent-particle optics (24 atoms, 168 k-points, 1 k-point for the optics, 50 empty bands, spin-polarised): 2.7 min on 16 vCPUs (Intel Xeon).", "Together these used 1.9 vCPU-hours."]}}